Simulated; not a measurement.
{"formula": "Cr2P5O16", "space_group": "P2/c", "property": "band gap and magnetic moments under pressure", "method": {"name": "r²SCAN+U (U = 1 eV on Cr), from cells of slightly less and more volume with the shape and atoms relaxed, at 0 K", "program": "dft", "known_error": "In our tests of r²SCAN on nine mostly stiff crystals without moments, the gap's dE/d ln V was on average 1.0 eV from the measured one and its dE/dP 7 meV per GPa, though a soft crystal's error per GPa can be many times that, and those tests say nothing of a magnet's slopes."}, "notes": ["The remaining notes are on the crystal's structure and ground state.", "In our tests on oxides, the gap in r²SCAN with a U missed measured ones by 0.5 eV on average, and was about as often too wide as too narrow.", "r²SCAN+U can choose the wrong magnetic order, or give one to a crystal that really has none."], "caution": "Some of these results are doubtful; see the notes after them.", "values": {"gap_slope_with_pressure_meV_per_GPa": null, "gap_slope_with_log_volume_eV": null, "least_direct_gap_slope_with_log_volume_eV": 0.43, "log_moment_slope_with_log_volume": 0.1, "hydrostatic_bulk_modulus_GPa": 45.2}, "structure": {"cell": {"a": 4.975, "b": 6.661, "c": 18.643, "beta": 90.76}, "sites": [["Cr", "4g", 0.2454, 0.1815, 0.4072], ["P", "2e", 0, 0.261, 0.25], ["P", "4g", 0.2444, 0.1248, 0.5764], ["P", "4g", 0.2643, 0.4605, 0.1309], ["O", "4g", 0.0454, 0.0502, 0.9294], ["O", "4g", 0.0671, 0.3585, 0.0821], ["O", "4g", 0.1482, 0.1427, 0.3056], ["O", "4g", 0.2046, 0.4107, 0.213], ["O", "4g", 0.2229, 0.3061, 0.633], ["O", "4g", 0.336, 0.2152, 0.5063], ["O", "4g", 0.4342, 0.0227, 0.111], ["O", "4g", 0.4429, 0.4216, 0.3816]], "relaxed_in": "r²SCAN+U (U = 1 eV on Cr)", "starting_structure": "a calculated one from the Materials Project"}, "ground_state": {"method": "r²SCAN+U", "program": "dft", "energy_above_hull_meV_per_atom": 9, "band_gap_eV": 0.2, "magnetic_order": "ferromagnetic", "kind_of_order_is_decided_in_this_method": false}, "notes_on_the_results": {"notes": ["With 1% less and more volume (steps of 0.01 in ln V), and the shape and atoms relaxed, in the same magnetic order, the pressure changes by +0.46 and −0.45 GPa, which is a bulk modulus of 45.2 GPa. Each 1% of volume changes a by 0.36%, b by 0.34% and c by 0.29%, and the angles too.", "The r²SCAN+U gap changes by −8 meV when squeezed and by +1 meV when stretched. Those make no single slope, as the bottom of the conduction bands moves to another k-point when stretched. The squeezed side alone gives a dE/d ln V of 0.83 eV and the stretched side 0.08, and neither counts as a result.", "The least direct gap changes by −4 meV when squeezed and by +5 meV when stretched, so its dE/d ln V is 0.43 eV and its dE/dP is −9.5 meV per GPa.", "The integral of the spin density's size, which is 0.26 μB per atom, changes by −0.09% when squeezed and by +0.11% when stretched, so d ln m/d ln V is 0.10. The net moment doesn't change.", "A slope of under 1 eV in the volume is within the method's error, so even its sign is unsure.", "The remaining notes are on the crystal's structure and ground state.", "The magnetic order is undecided, since the lowest states are too close to rank with confidence."]}, "run_times": {"this_property": ["r²SCAN+U relaxation in a fixed cell, 7 runs (46 atoms, 60 k-points, spin-polarised): from 69 s (2 steps) to 2.6 min (7 steps) on 16 vCPUs (AMD EPYC), summing to 14 min.", "r²SCAN+U single point with band energies, 3 runs (46 atoms, 60 k-points, spin-polarised): from 69 s to 71 s (both of those: bands at 65 k-points) on 16 vCPUs (AMD EPYC), summing to 3.5 min.", "Together these used 4.6 vCPU-hours."]}}